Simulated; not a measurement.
{"formula": "Sr2PaCl8", "space_group": "C2/m", "property": "refractive index and optical absorption", "method": {"name": "r²SCAN+rVV10 by independent particles, moved to HSE06's gap, without excitons, local fields, phonons or spin–orbit coupling", "program": "dft", "known_error": "We have no test on magnets, and in our tests on 54 other crystals with direct gaps over 1.2 eV, it missed the refractive index measured below the gap by 3% on average."}, "notes": ["Spin–orbit coupling, which is left out, splits a partly filled f shell, and may change the gap and this spectrum markedly.", "The onsets share the error of HSE06's gap. We have no test on such magnets, and in our tests on four magnetic dioxides of actinides HSE06 missed the measured gap by 0.3 eV on average.", "Coordinates of k are in the reciprocal axes of the conventional cell.", "The remaining notes are on the crystal's structure and ground state.", "Few compounds of Pa have been made, so a missing competing phase is likelier than usual.", "A partly filled 5f shell has several states in r²SCAN, and a calculation can end in one that is up to 0.1 eV per atom above the lowest, with another gap and another ranking of the magnetic orders.", "r²SCAN puts the filled 5f levels of protactinium too high and the empty ones too low, so the real gap may be much wider than r²SCAN's, as it was by 1.5 to 2 eV in our tests of three dioxides.", "With spin–orbit coupling a gap in r²SCAN+rVV10 is usually too narrow, so it needn't be nearer the real one than the gap without.", "r²SCAN+rVV10 can choose the wrong magnetic order, or give one to a crystal that really has none."], "caution": "Some of these results are doubtful; see the notes after them.", "values": {"refractive_index_at_long_wavelengths": 1.69, "electronic_permittivity": 2.87, "refractive_index_at_589_nm": 1.71, "refractive_index_at_589_nm_by_polarisation": {"along b": 1.69, "nearly perpendicular to the ab plane": 1.71, "at 6° from a": 1.74}, "birefringence_at_long_wavelengths": 0.044, "birefringence_at_589_nm": 0.048, "abbe_number": 48, "onset_of_direct_absorption_at_1_per_μm_eV": 4.66, "onset_above_band_gap_eV": 1.34, "onset_of_direct_absorption_at_10_per_μm_eV": 6.46, "direct_absorption_at_589_nm_per_μm": 0, "efficiency_of_an_ideal_solar_cell_0.5_μm_thick_by_direct_absorption_percent": 0.3}, "structure": {"cell": {"a": 12.327, "b": 9.432, "c": 5.914, "beta": 108.96}, "sites": [["Sr", "4i", 0.3469, 0, 0.6278], ["Pa", "2a", 0, 0, 0], ["Cl", "4i", 0.1283, 0, 0.7276], ["Cl", "4i", 0.4085, 0, 0.1877], ["Cl", "8j", 0.1481, 0.1936, 0.2515]], "relaxed_in": "r²SCAN+rVV10", "starting_structure": "a calculated one from the Alexandria database"}, "ground_state": {"method": "r²SCAN+rVV10", "program": "dft", "energy_above_hull_meV_per_atom": 55, "magnetic_order": "ferromagnetic", "kind_of_order_is_decided_in_this_method": false}, "notes_on_the_results": {"notes": ["Every transition is moved up by 2.14 eV, which makes the least direct gap 3.32 eV, as in HSE06. That is also its band gap.", "The transition across r²SCAN+rVV10's least direct gap, at the zone-boundary point k = (1, 0, 0), is forbidden or nearly so: its Kane energy 2|p|²/m is under 0.01 eV. No transition at that point up to 3.0 eV higher has a mean Kane energy of 1 eV.", "Direct absorption that is under 1 per μm, but can still matter in a thick piece, begins at the least direct gap of 3.32 eV.", "Some polarisation reaches 1 per μm at 3.58 eV, but from 3.88 to 4.61 eV none does, and only at 4.90 eV do they all. The first polarisation lies at 5° from c and the last along b, 90° apart. In between, the strongest absorption falls back to 0.00 per μm, at 4.06 eV.", "Up to 10 eV, the mean ε₂, smoothed by 0.1 eV, has peaks of 0.20 at 4.8 eV and 3.4 at 9.5 eV.", "The shift exceeds the gap that it corrects, so the strength of the absorption near the edge is uncertain. Where that absorption is strong, the index is uncertain too, even at long wavelengths. In a magnet one shift for all transitions is crude, and those within an ion's own shell, which colour many such crystals, are missing. With Pa, spin–orbit coupling could lower the edge by anything from almost nothing to about 1.2 eV, and no value from this spectrum is corrected for that. If p, d or f levels of Pa form a band edge, spin–orbit coupling mixes them, which can brighten a weak or forbidden transition, though not one that parity forbids, and can shrink the spread between polarisations. r²SCAN+rVV10 misplaces the f levels of Pa, so the transitions from or to them are unreliable.", "A weaker band lies below the main absorption, and the onset at 1 per μm may be either's.", "The remaining notes are on the crystal's structure and ground state.", "The ground state's moments on protactinium are the spins alone, without the orbital moments that spin–orbit coupling brings. The real moments on protactinium, and their order, may be quite different, or they may vanish.", "The magnetic order is undecided, since the lowest states are too close to rank with confidence.", "The gap depends on the order: in r²SCAN+rVV10 and on the same k-points, another state, with opposed spins and no net moment, has a gap that is 0.07 eV wider."]}, "run_times": {"this_property": ["HSE06 single point with band energies, 2 runs (11 atoms, 30 k-points, bands at 4 k-points, spin-polarised): 5.8 to 7.7 min each on 16 vCPUs (Intel Xeon).", "PBEsol+U single point, 2 runs (11 atoms, 9 k-points, spin-polarised): 8 to 11 s each on 4 vCPUs.", "PBEsol+U search for the lowest filling of the orbitals (11 atoms, 9 k-points, spin-polarised, light settings): 32 s on 4 vCPUs (Intel Xeon).", "r²SCAN+rVV10 single point with independent-particle optics, 2 runs (11 atoms, 144 k-points, spin-polarised): 38 s (1 k-point for the optics, 40 empty bands) and 7.7 min (80 empty bands, k·p interpolation between the k-points) on 16 vCPUs (Intel Xeon).", "Together these used 5.9 vCPU-hours."]}}